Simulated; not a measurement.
{"material": "amorphous Hf₀.₉Ti₀.₁O₂ on SiGe₃", "family": "amorphous insulators on silicon, germanium and other cubic channels", "design": {"channel": "SiGe3", "host": "Hf", "guest": "Ti", "share": 0.1, "nitrogen": 0}, "what": "one cell of amorphous Hf₀.₉Ti₀.₁O₂", "formula": "Hf30Ti3O66", "method": "Quenched from the melt with the learned potential PET-MAD, which also gave the vibrations, and relaxed with its cell in r²SCAN (our DFT code). The gap with vibrations is from one snapshot, so its difference from the gap at rest is noisy. A gap is at Γ. It passes over one filled level for every 20 anions, and up to as many empty ones that are spread over fewer than ten atoms. The optical permittivity is from r²SCAN in VASP.", "check_against_measurements": {"summary": "This method failed its check, against internal photoemission from one group on 12 channels and photoemission from seven groups on silicon. Between channels, a change in the insulator's conduction edge over the channel's valence edge was 0.68 eV off (root mean square), where 0.5 was allowed and predicting no change gives 0.70. A change of insulator was 0.69 eV off for electrons, against 0.64, and 0.87 for holes, against 0.92. Without silica, both were about twice as far off as predicting no change. Against internal photoemission, the conduction edges of insulators other than silica lay 0.5 eV too low on silicon, on average, and 0.5 eV too high on germanium. Barriers for holes were 0.7 eV too high on average, and Al₂O₃'s and HfO₂'s on silicon 0.9 to 2.3 eV too high. Nine of the alloy channels weren't compared, SiGe among them. The channel's gap, which the barrier for electrons subtracts, is unchecked, as are the density, the permittivity and the bonds.", "properties": {}}, "caveats": ["By our own rule, a cell is partly crystallised if its cations' strongest Bragg peak is over half a perfect crystal's. Glassy ones have 0.15 to 0.4 of it, and some lie between.", "The hybrid's gaps of these glasses can miss those of real films by about 2 eV either way. Silica's is 9.9 eV against a measured 8.9 (Afanas'ev and Stesmans, 2000)."], "quench_ps": 14.1, "partly_crystallised": false, "density_g_cm3": 8.08, "optical_permittivity_zz": 4.014, "gap_ev": {"r2scan": 3.941, "hse06": 5.222, "dielectric_dependent_pbe0": 5.989, "dielectric_dependent_pbe0_with_vibrations": 6.001}, "cations": {"Hf": {"anions_around": 6.233, "median_bond_angstrom": 2.099}, "Ti": {"anions_around": 5.333, "median_bond_angstrom": 1.941}}, "largest_force_left_ev_angstrom": 0.05, "structure_from_learned_potential": {"lattice_angstrom": [[11.055, 0.0, 0.0], [0.0, 11.055, 0.0], [0.0, 0.0, 11.055]], "sites_fractional": [["O", 0.2336, 0.9521, 0.8156], ["O", 0.0967, 0.5499, 0.0156], ["O", 0.977, 0.9117, 0.9399], ["Hf", 0.7093, 0.6308, 0.3741], ["Hf", 0.5346, 0.7268, 0.6438], ["O", 0.8902, 0.6875, 0.0293], ["Hf", 0.6739, 0.1597, 0.6064], ["Hf", 0.5711, 0.2455, 0.2419], ["O", 0.2774, 0.4018, 0.9444], ["O", 0.507, 0.0865, 0.6023], ["Hf", 0.368, 0.8673, 0.1512], ["O", 0.7702, 0.4719, 0.4828], ["O", 0.0076, 0.3334, 0.8357], ["Hf", 0.1065, 0.3545, 0.0039], ["O", 0.7632, 0.2228, 0.956], ["O", 0.0764, 0.896, 0.163], ["O", 0.832, 0.5448, 0.2567], ["Ti", 0.143, 0.5756, 0.3173], ["O", 0.4215, 0.2411, 0.8094], ["O", 0.0658, 0.042, 0.6236], ["Hf", 0.312, 0.7417, 0.4534], ["Hf", 0.8592, 0.0618, 0.9619], ["O", 0.05, 0.2808, 0.5353], ["O", 0.2205, 0.1907, 0.7358], ["O", 0.2075, 0.8399, 0.5961], ["O", 0.949, 0.2169, 0.324], ["O", 0.2981, 0.3054, 0.4608], ["O", 0.2955, 0.0764, 0.5297], ["Hf", 0.5806, 0.2096, 0.9115], ["O", 0.8289, 0.9129, 0.2417], ["Hf", 0.8326, 0.3724, 0.872], ["O", 0.4958, 0.9469, 0.2613], ["Hf", 0.0476, 0.2111, 0.6966], ["O", 0.6887, 0.0888, 0.2381], ["Hf", 0.2792, 0.767, 0.7581], ["Hf", 0.2834, 0.5767, 0.0189], ["Hf", 0.3679, 0.2158, 0.6213], ["O", 0.9822, 0.961, 0.408], ["O", 0.4616, 0.3958, 0.305], ["Hf", 0.8469, 0.3673, 0.3548], ["O", 0.9356, 0.8253, 0.6733], ["O", 0.5268, 0.5824, 0.4116], ["Hf", 0.4426, 0.0049, 0.4354], ["Hf", 0.1527, 0.9774, 0.478], ["Hf", 0.4248, 0.4439, 0.4895], ["Hf", 0.0614, 0.7691, 0.0184], ["O", 0.4523, 0.82, 0.786], ["O", 0.9446, 0.0891, 0.8017], ["O", 0.1606, 0.104, 0.3274], ["O", 0.7987, 0.5182, 0.7774], ["O", 0.3731, 0.7197, 0.2714], ["O", 0.2519, 0.5199, 0.1996], ["O", 0.2508, 0.7559, 0.0468], ["O", 0.3562, 0.6699, 0.618], ["O", 0.0399, 0.6621, 0.202], ["O", 0.6643, 0.0806, 0.7893], ["Hf", 0.8328, 0.0769, 0.3513], ["Hf", 0.1217, 0.0897, 0.1458], ["O", 0.4917, 0.1624, 0.3769], ["O", 0.7511, 0.0031, 0.5159], ["Hf", 0.5869, 0.9224, 0.8683], ["O", 0.7596, 0.2214, 0.4522], ["O", 0.6918, 0.6771, 0.5609], ["O", 0.1351, 0.2843, 0.1736], ["O", 0.4527, 0.5577, 0.0934], ["O", 0.4698, 0.0493, 0.9141], ["O", 0.2818, 0.0166, 0.078], ["O", 0.6693, 0.8403, 0.719], ["O", 0.5548, 0.3215, 0.5792], ["O", 0.1149, 0.7535, 0.8385], ["O", 0.3425, 0.4049, 0.6559], ["O", 0.2918, 0.9102, 0.3684], ["O", 0.5977, 0.3857, 0.8573], ["O", 0.8501, 0.7455, 0.4208], ["O", 0.6539, 0.7427, 0.25], ["O", 0.7176, 0.3444, 0.2419], ["O", 0.5363, 0.5431, 0.6856], ["Hf", 0.9719, 0.8162, 0.2983], ["Hf", 0.0449, 0.9244, 0.7683], ["O", 0.043, 0.4492, 0.3468], ["O", 0.1274, 0.7296, 0.3956], ["O", 0.1483, 0.1739, 0.9721], ["O", 0.774, 0.2927, 0.7007], ["Hf", 0.6953, 0.4577, 0.6476], ["O", 0.7191, 0.9494, 0.9987], ["Hf", 0.4227, 0.4392, 0.81], ["Hf", 0.2954, 0.0998, 0.8939], ["Ti", 0.4195, 0.5534, 0.2494], ["Hf", 0.6529, 0.9057, 0.1749], ["O", 0.4802, 0.833, 0.5044], ["O", 0.9478, 0.1048, 0.1046], ["O", 0.9158, 0.41, 0.0377], ["O", 0.3432, 0.607, 0.8479], ["Hf", 0.1346, 0.2788, 0.3729], ["O", 0.5162, 0.2286, 0.0751], ["O", 0.5143, 0.8513, 0.0462], ["Ti", 0.9254, 0.5606, 0.1153], ["Hf", 0.7945, 0.8341, 0.5782], ["O", 0.2857, 0.5538, 0.419]]}, "structure_after_r2scan": {"lattice_angstrom": [[10.98, 0.188, 0.105], [0.188, 11.323, 0.166], [0.105, 0.166, 10.841]], "sites_fractional": [["O", 0.2268, 0.9536, 0.8216], ["O", 0.101, 0.5459, 0.0245], ["O", 0.9751, 0.914, 0.9502], ["Hf", 0.7159, 0.6318, 0.3782], ["Hf", 0.5332, 0.7224, 0.6472], ["O", 0.8957, 0.6892, 0.0269], ["Hf", 0.6754, 0.152, 0.5995], ["Hf", 0.5712, 0.2463, 0.2368], ["O", 0.2807, 0.4039, 0.9468], ["O", 0.5077, 0.0841, 0.5977], ["Hf", 0.3677, 0.8653, 0.1516], ["O", 0.7628, 0.465, 0.4811], ["O", 0.0067, 0.3331, 0.8375], ["Hf", 0.1082, 0.3574, 0.0015], ["O", 0.7592, 0.2168, 0.9598], ["O", 0.0888, 0.8965, 0.1651], ["O", 0.8332, 0.5409, 0.2558], ["Ti", 0.1476, 0.5789, 0.3239], ["O", 0.4152, 0.239, 0.8081], ["O", 0.0541, 0.05, 0.6241], ["Hf", 0.3075, 0.7463, 0.4573], ["Hf", 0.858, 0.0593, 0.9788], ["O", 0.0488, 0.2863, 0.5345], ["O", 0.2136, 0.189, 0.734], ["O", 0.2018, 0.8491, 0.6024], ["O", 0.9541, 0.2251, 0.3234], ["O", 0.3016, 0.3103, 0.4577], ["O", 0.2946, 0.0785, 0.5319], ["Hf", 0.5766, 0.2018, 0.9056], ["O", 0.8311, 0.9102, 0.2385], ["Hf", 0.8303, 0.3658, 0.8814], ["O", 0.4938, 0.9434, 0.2595], ["Hf", 0.038, 0.2135, 0.6975], ["O", 0.6879, 0.0881, 0.2239], ["Hf", 0.278, 0.7709, 0.7672], ["Hf", 0.2887, 0.5742, 0.0218], ["Hf", 0.3658, 0.2159, 0.6164], ["O", 0.9869, 0.9687, 0.3997], ["O", 0.4696, 0.3996, 0.306], ["Hf", 0.8402, 0.3653, 0.3465], ["O", 0.9289, 0.8391, 0.6758], ["O", 0.5325, 0.5812, 0.4062], ["Hf", 0.4418, 0.0036, 0.4351], ["Hf", 0.1519, 0.9882, 0.4813], ["Hf", 0.4296, 0.4462, 0.4928], ["Hf", 0.0649, 0.7734, 0.0245], ["O", 0.4508, 0.8184, 0.7919], ["O", 0.9463, 0.0924, 0.8174], ["O", 0.1686, 0.1132, 0.3305], ["O", 0.7897, 0.505, 0.7787], ["O", 0.3712, 0.7209, 0.2726], ["O", 0.2608, 0.5237, 0.207], ["O", 0.2579, 0.7529, 0.0377], ["O", 0.3528, 0.6778, 0.6246], ["O", 0.0413, 0.668, 0.2048], ["O", 0.6641, 0.0772, 0.784], ["Hf", 0.8392, 0.0827, 0.329], ["Hf", 0.1247, 0.0928, 0.1521], ["O", 0.4858, 0.1566, 0.3667], ["O", 0.7494, 0.0009, 0.5062], ["Hf", 0.5855, 0.9193, 0.8668], ["O", 0.7526, 0.2167, 0.4364], ["O", 0.6919, 0.6802, 0.5609], ["O", 0.1374, 0.2885, 0.172], ["O", 0.461, 0.5607, 0.0914], ["O", 0.4675, 0.0474, 0.9106], ["O", 0.2827, 0.0166, 0.0796], ["O", 0.6658, 0.8352, 0.7185], ["O", 0.5529, 0.312, 0.5788], ["O", 0.1091, 0.7571, 0.841], ["O", 0.3342, 0.4026, 0.6547], ["O", 0.2892, 0.9123, 0.3694], ["O", 0.595, 0.3742, 0.8432], ["O", 0.8563, 0.7437, 0.4223], ["O", 0.6592, 0.7438, 0.2513], ["O", 0.72, 0.3403, 0.2259], ["O", 0.5283, 0.5324, 0.6666], ["Hf", 0.9789, 0.8206, 0.3041], ["Hf", 0.0396, 0.9294, 0.7705], ["O", 0.0506, 0.4554, 0.3468], ["O", 0.1269, 0.7286, 0.403], ["O", 0.1444, 0.1758, 0.9771], ["O", 0.7834, 0.2803, 0.6956], ["Hf", 0.6919, 0.4387, 0.6512], ["O", 0.718, 0.9496, 0.9959], ["Hf", 0.4165, 0.4339, 0.8055], ["Hf", 0.2903, 0.0974, 0.8923], ["Ti", 0.4296, 0.5577, 0.2516], ["Hf", 0.6541, 0.9043, 0.1749], ["O", 0.4796, 0.832, 0.5075], ["O", 0.9419, 0.0977, 0.1307], ["O", 0.9162, 0.4148, 0.0384], ["O", 0.3475, 0.6033, 0.8467], ["Hf", 0.1383, 0.2863, 0.3714], ["O", 0.5099, 0.2297, 0.0712], ["O", 0.5172, 0.849, 0.0455], ["Ti", 0.9333, 0.5636, 0.1143], ["Hf", 0.791, 0.8352, 0.5755], ["O", 0.2911, 0.5603, 0.428]]}, "run_times": ["r²SCAN and HSE06 on the channel's crystal in our DFT code (8 atoms): 227 s on 16 vCPUs (AMD EPYC).", "melt, quench and vibrations of the glass with PET-MAD, 6 runs (99 atoms): 1,401 to 1,451 s each on 4 vCPUs (AMD EPYC).", "r²SCAN relaxation of the glass in our DFT code, 6 runs (99 atoms): 182 to 562 s each on 16 vCPUs (AMD EPYC).", "levels of the glass in our DFT code, once with HSE06 and twice with dielectric-dependent PBE0, 6 runs (99 atoms): 435 to 839 s each on 16 vCPUs (AMD EPYC, Intel Xeon).", "melt and quench of the insulator on the channel with PET-MAD, 10 runs (224 atoms): 720 to 3,553 s each on 16 vCPUs (AMD EPYC, Intel Xeon).", "r²SCAN relaxation of the stack in our DFT code, 10 runs (224 atoms): 289 to 1,115 s each on 16 vCPUs (AMD EPYC, Intel Xeon)."]}